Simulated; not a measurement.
{"formula": "YScCu2", "space_group": "Amm2", "property": "electric field gradients and quadrupole couplings", "method": {"name": "r²SCAN", "program": "dft", "known_error": "In our tests on 74 crystals, 83 quadrupole couplings of various elements lay typically 10% from the measured ones, and within 25% four times in five, though small ones can be far off."}, "notes": ["The gradients are for atoms at rest. Vzz is the tensor's principal value of largest size. A coupling is the size of eQVzz/h, for the isotope's tabulated quadrupole moment Q (Stone, IAEA, INDC(NDS)-0833, 2021). A site's number counts its element's sites in the structure's order."], "caution": "Some of these results are doubtful; see the notes after them.", "values": {"sites": {"Y": {"Vzz_1e21_V_per_m2": -2.7, "asymmetry": 0.21}, "Sc": {"Vzz_1e21_V_per_m2": 1.13, "asymmetry": 0.01, "isotope": "45Sc", "quadrupole_coupling_size_MHz": 6.0, "highest_NQR_line_MHz": 1.28}, "Cu1": {"Vzz_1e21_V_per_m2": -5.83, "asymmetry": 0.23, "Vzz_axis": "along a", "isotope": "63Cu", "quadrupole_coupling_size_MHz": 31.0, "highest_NQR_line_MHz": 15.7}, "Cu2": {"Vzz_1e21_V_per_m2": 4.83, "asymmetry": 0.75, "Vzz_axis": "along b", "isotope": "63Cu", "quadrupole_coupling_size_MHz": 25.7, "highest_NQR_line_MHz": 14.0}}}, "structure": {"cell": {"a": 4.367, "b": 3.561, "c": 10.085}, "sites": [["Y", "2a", 0, 0, 0], ["Sc", "2b", 0.5, 0, 0.2802], ["Cu", "2a", 0, 0, 0.7185], ["Cu", "2b", 0.5, 0, 0.5761]], "relaxed_in": "r²SCAN", "starting_structure": "a calculated one from the Alexandria database"}, "ground_state": {"method": "r²SCAN", "program": "dft", "energy_above_hull_meV_per_atom": 46, "magnetic_order": "none"}, "notes_on_the_results": {"notes": ["By Löwdin's projections, Cu1's d orbitals hold 9.69 electrons, and dxy + dx²−y² − (dxz + dyz)/2 − dz² is 0.00, with z along the axis of Vzz; Cu2's d orbitals hold 9.69 electrons, and dxy + dx²−y² − (dxz + dyz)/2 − dz² is −0.01, with z along the axis of Vzz. These counts move charge from anions to cations, so they compare only between sites with like neighbours, and to about 0.03 electron. A positive imbalance makes Vzz more positive, but uneven p orbitals, which aren't counted, often outweigh it.", "At Y and Sc, a coarser mesh of k-points may change the gradient by up to a quarter, or by 0.04 × 10²¹ V/m² where it is small.", "The remaining notes are on the crystal's structure and ground state.", "Another structure of this formula, one from Alexandria in space group P4/mmm, lies 27 meV per atom below the crystal."]}, "run_times": {"this_property": ["r²SCAN single point with electric field gradients, 2 runs (4 atoms): 10 s (5,040 k-points) and 24 s (13,068 k-points) on 16 vCPUs (AMD EPYC).", "r²SCAN single point (4 atoms, 3,000 k-points): 91 s on 4 vCPUs (Intel Xeon).", "Together these used 15 vCPU-minutes."]}}